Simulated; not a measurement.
{"formula": "Rb2BaMgCl6", "space_group": "P2_1/c", "property": "electric field gradients and quadrupole couplings", "method": {"name": "r²SCAN+rVV10", "program": "dft", "known_error": "In our tests on 74 crystals, 83 quadrupole couplings of various elements lay typically 10% from the measured ones, and within 25% four times in five, though small ones can be far off."}, "notes": ["The gradients are for atoms at rest. Vzz is the tensor's principal value of largest size. A coupling is the size of eQVzz/h, for the isotope's tabulated quadrupole moment Q (Stone, IAEA, INDC(NDS)-0833, 2021). A site's number counts its element's sites in the structure's order.", "The remaining notes are on the crystal's structure and ground state.", "The gap of a halide in r²SCAN+rVV10 is typically 25 to 35% too narrow, by our tests."], "values": {"sites": {"Rb": {"Vzz_1e21_V_per_m2": -2.08, "asymmetry": 0.19, "isotope": "87Rb", "quadrupole_coupling_size_MHz": 6.71, "highest_NQR_line_MHz": 3.38}, "Ba": {"Vzz_1e21_V_per_m2": 0.88, "asymmetry": 0.17, "isotope": "137Ba", "quadrupole_coupling_size_MHz": 5.01, "highest_NQR_line_MHz": 2.52}, "Mg": {"Vzz_1e21_V_per_m2": 0.168, "asymmetry": 0.46, "isotope": "25Mg", "quadrupole_coupling_size_MHz": 0.809, "highest_NQR_line_MHz": 0.234}, "Cl1": {"Vzz_1e21_V_per_m2": 4.73, "asymmetry": 0.17, "Vzz_axis": "towards a neighbouring Mg", "isotope": "35Cl", "quadrupole_coupling_size_MHz": 9.34, "highest_NQR_line_MHz": 4.69}, "Cl2": {"Vzz_1e21_V_per_m2": 4.51, "asymmetry": 0.18, "Vzz_axis": "towards a neighbouring Mg", "isotope": "35Cl", "quadrupole_coupling_size_MHz": 8.92, "highest_NQR_line_MHz": 4.48}, "Cl3": {"Vzz_1e21_V_per_m2": 4.59, "asymmetry": 0.26, "Vzz_axis": "towards a neighbouring Mg", "isotope": "35Cl", "quadrupole_coupling_size_MHz": 9.06, "highest_NQR_line_MHz": 4.58}}}, "structure": {"cell": {"a": 7.388, "b": 7.705, "c": 12.908, "beta": 124.26}, "sites": [["Rb", "4e", 0.2737, 0.0648, 0.7528], ["Ba", "2a", 0, 0, 0], ["Mg", "2d", 0.5, 0, 0.5], ["Cl", "4e", 0.187, 0.0214, 0.2748], ["Cl", "4e", 0.2663, 0.6787, 0.0441], ["Cl", "4e", 0.3739, 0.2245, 0.0475]], "relaxed_in": "r²SCAN+rVV10", "starting_structure": "a calculated one from the Alexandria database"}, "ground_state": {"method": "r²SCAN+rVV10", "program": "dft", "energy_above_hull_meV_per_atom": 60, "magnetic_order": "none"}, "notes_on_the_results": {"notes": ["By Löwdin's projections, Cl1's p orbital along the axis of Vzz holds 1.85 electrons, and the two across it 1.92 each on average; Cl2's p orbital along the axis of Vzz holds 1.85 electrons, and the two across it 1.92 each on average; Cl3's p orbital along the axis of Vzz holds 1.85 electrons, and the two across it 1.92 each on average. These counts move charge from anions to cations, so they compare only between sites with like neighbours, and to about 0.03 electron. In our tests an imbalance of under 0.2 electron followed the gradient poorly."]}, "run_times": {"this_property": ["r²SCAN+rVV10 single point with electric field gradients (20 atoms, 72 k-points): 17 s on 16 vCPUs (Intel Xeon).", "r²SCAN+rVV10 single point (20 atoms, 72 k-points): 31 s on 16 vCPUs (Intel Xeon).", "Together these used 13 vCPU-minutes."]}}